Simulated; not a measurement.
{"formula": "BaPd2P2", "space_group": "P4/mmm", "property": "surface energy and work function", "of": {"face": "(1 0 0)", "termination": "half a plane of PdP2, with BaPd at 2.14 Å beneath it as cut"}, "method": {"name": "r²SCAN on a slab", "program": "dft", "known_error": "In our r²SCAN tests, work functions were 0.2 eV too low on average and up to 0.7 (37 faces of 16 crystals), and five elements' mean surface energies within 21% of measurement; compounds' are untested."}, "notes": ["The surface stress is rough: in our test on one face of a metal, it went from 0.8 to 1.9 N/m with the mesh and the thickness.", "The cut leaves half of one plane on each side, and a face that ends in a whole plane can have very different values.", "The cut breaks 16.3 Ba–P (3.46 Å), 8.2 Pd–P (2.44 Å) and 8.2 Pd–Pd (3.02 Å) bonds per nm², for the two new faces together.", "The slab is bare and stoichiometric. A learned potential (PET-OMat) chose its cut and starting positions, from which r²SCAN relaxed it. A reconstruction may have been missed, and no other thickness was tried."], "caution": "The crystal's structure or ground state is in some doubt; see the notes after the results.", "structure": {"cell": {"a": 4.277, "c": 5.727}, "sites": [["Ba", "1a", 0, 0, 0], ["Pd", "2e", 0, 0.5, 0.5], ["P", "2h", 0.5, 0.5, 0.2931]], "relaxed_in": "r²SCAN", "starting_structure": "a calculated one from the Materials Project", "slab": {"atoms": 40, "thickness_A": 17.1, "surface_cell": {"a": 4.28, "b": 11.45, "gamma": 90.0}}}, "values": {"surface_energy_J_per_m2": 1.0, "work_function_eV": 4.36, "tensile_surface_stress_averaged_over_directions_N_per_m": 0.4, "outer_atoms_move_out_from_slab_middle_A": {"Pd": 0.12, "P": -0.17}}, "ground_state": {"method": "r²SCAN", "program": "dft", "energy_above_hull_meV_per_atom": 0, "magnetic_order": "none"}, "notes_on_the_results": {"notes": ["Another cut of this face gives 1.18 J/m², as the mean of its two sides.", "The remaining notes are on the crystal's structure and ground state.", "Learned potentials relaxed some other structures of this formula and put them higher, and DFT didn't calculate them, so one may still be lower."]}, "run_times": {"this_property": ["The learned potential PET-OMat, first guess at the structure, which DFT may not use (5 atoms): 11 s on 4 vCPUs (Intel Xeon).", "The learned potential PET-OMat, screening and relaxations of candidate slabs, 3 runs (at most 112 atoms): from 36 s (1 face) to 3.9 min (12 faces) on 16 vCPUs (AMD EPYC), summing to 5.1 min.", "r²SCAN relaxation in a fixed cell, 5 runs (cell with vacuum): from 25 s (30 atoms, 36 k-points, 4 steps) to 98 s (25 atoms, 54 k-points, 6 steps) on 16 vCPUs (AMD EPYC), summing to 4.7 min.", "r²SCAN single point, 8 runs: from 14 s (10 atoms, 972 k-points) to 93 s (50 atoms, 52 k-points, cell with vacuum) on 16 vCPUs (AMD EPYC), summing to 5.5 min.", "r²SCAN single point, 2 runs (5 atoms): 44 s (2,080 k-points) and 46 s (1,976 k-points) on 4 vCPUs.", "Together these used 4.2 vCPU-hours.", "These runs were for 5 cuts of its faces together."]}}